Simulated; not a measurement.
{"formula": "SrZn2GaAl", "space_group": "I4mm", "property": "optical response and colour of a metal", "method": {"name": "r²SCAN", "program": "dft", "known_error": "In our tests on 21 metals, its reflectance near 633 nm missed the measured one by 4 percentage points in the median, but by 19 to 28 in copper, TiN and AuAl₂, and in an earlier test by 38 in VN."}, "notes": ["The spectrum is that of independent particles, without local fields or spin–orbit coupling. The free electrons' damping isn't calculated, but taken as 0.1 eV. The transitions between bands are smeared by 0.1 eV, and their lifetimes, which would smooth peaks and dips, are left out.", "A reflectance is a flat surface's at normal incidence, and the colour is that of its mirror reflection in daylight. They and ε are means over polarisations. The film is free-standing and has that mean ε, and the sunlight is AM1.5G. The sphere is far smaller than the wavelength, and a value for a range is a mean over photon energy. The dip is the lowest clear local minimum from 390 to 750 nm, and its place is only rough.", "The lowest plasmon is taken as the first energy at which ε₁ rises through zero with an ε₂ under 2, or under 5 if that zero is sharp. The strongest peak of energy loss can lie far higher. Over 8 eV ε₁ often grazes zero, so the plasmon can be many eV wide, and another zero could have counted. Its energy hasn't been tested against measurement."], "structure": {"cell": {"a": 4.366, "c": 10.77}, "sites": [["Sr", "2a", 0, 0, 0], ["Zn", "4b", 0, 0.5, 0.2462], ["Ga", "2a", 0, 0, 0.6167], ["Al", "2a", 0, 0, 0.3763]], "relaxed_in": "r²SCAN", "starting_structure": "a calculated one from the Open Quantum Materials Database"}, "values": {"unscreened_plasma_energy_of_free_electrons_eV": 6.03, "least_unscreened_plasma_energy_over_polarisations_eV": 5.75, "polarisation_of_plasmon_and_onset": "along c", "lowest_plasmon_eV": 12.22, "interband_onset_eV": null, "reflectance_percent": {"450 nm": 50, "550 nm": 55, "633 nm": 45, "650 nm": 44}, "permittivity_at_633_nm": {"ε1": 5.6, "ε2": 17}, "dip_in_reflectance": {"wavelength_nm": 660, "reflectance_percent": 43}, "interband_ε2": {"0.5 eV": 35, "0.75 eV": 21, "1 eV": 14, "1.25 eV": 15, "1.5 eV": 16, "2 eV": 18, "3 eV": 18, "5 eV": 4.3}, "colour_CIELAB": {"L*": 78, "a*": -7, "b*": 2, "C*": 7}, "sunlight_absorbed_by_an_opaque_piece_percent": 38, "daylight_through_a_10_nm_film_percent": 22, "width_of_hyperbolic_range_eV": 0.0, "absorption_of_a_small_sphere_in_water_um2_per_um3": {"400 to 700 nm": 15, "700 to 1350 nm": 7.5}, "mean_interband_ε2_from_800_to_2500_nm": 19}, "ground_state": {"method": "r²SCAN", "program": "dft", "energy_above_hull_meV_per_atom": 42, "magnetic_order": "none"}, "notes_on_the_results": {"notes": ["The free electrons' plasma energy is 6.03 eV (5.8 across c and 6.6 along c). The plasmon is given for light polarised along c, where the crystal conducts best. That polarisation's ε₁ first rises through zero at 1.90 eV, but with an ε₂ of 7.9 that is too damped to count as a plasmon. The lowest zero that is sharp, or has little loss, is the plasmon at 12.22 eV.", "Up to 8 eV, the mean ε₂ of the transitions between bands has a local peak of 22 at 2.2 eV. For light polarised along c, the ε₂ of the transitions between bands is already over 1 at 0.3 eV, the lowest energy that is looked at, so no onset is given. A clear window, in which it stays under 1 just above the plasmon, is looked for only where the plasmon lies under 5 eV.", "At 633 nm, by axis, ε is 7.6 + 20i across c and 1.6 + 8.7i along c. Depending on the polarisation, it reflects 50% across c and 37% along c, a contrast of 13 points.", "Between 0.5 and 5 eV, a small sphere of it in water absorbs with its most prominent peak at 1.76 eV, where its cross-section for each volume is 17 μm² per μm³ and ε is −3.9 + 7.3i for the polarisation that absorbs most. By 5 eV that cross-section has risen further, to 106. The sphere's plasmon needs ε₁ near −3.5 and a small ε₂.", "From 2.17 eV to 2.79 eV, ε₁ is negative for one polarisation and positive for another, and that is the widest of several such stretches. But to count as hyperbolic it has to be larger in size than ε₂ in both, and no such range is 0.05 eV wide. Within that stretch it comes nearest at 2.24 eV, where ε is −3.5 + 25i across c and 1.9 + 14i along c."]}, "run_times": {"this_property": ["r²SCAN single point with independent-particle optics (5 atoms, 576 k-points, 61 bands, k·p interpolation between the k-points): 63 s on 4 vCPUs (Intel Xeon)."]}}